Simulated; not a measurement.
{"formula": "BaCu2GeS4", "space_group": "P3_121", "property": "relaxed structure and ground state", "method": {"name": "r²SCAN+rVV10", "program": "dft", "in_general": "The crystal is relaxed with density functional theory in a plane-wave PAW code, using r²SCAN+rVV10, with spin. That is r²SCAN, a meta-GGA functional, with the nonlocal rVV10 term for dispersion forces. DFT starts from a learned potential's guess (PET-MAD or PET-OMat) where that lies near the starting structure, and from the starting structure too where the guess goes far. A few collinear magnetic orders are tried wherever a moment survives, and the relaxation keeps the starting symmetry unless such an order lowers it. All this is at 0 K, for perfectly ordered crystals, without zero-point energy, spin–orbit coupling or a Hubbard U."}, "values": {"volume_Å3_per_atom": 21.3, "density_g_per_cm3": 4.53, "formation_energy_eV_per_atom": -0.976, "cohesive_energy_eV_per_atom": 4.33, "band_gap_eV": 1.49, "least_direct_gap_eV": 1.49, "magnetic_order": "none"}, "structure": {"cell": {"a": 6.196, "c": 15.375}, "sites": [["Ba", "3a", 0.4331, 0, "1/3"], ["Cu", "6c", 0.0682, 0.4196, 0.422], ["Ge", "3b", 0.2888, 0, "5/6"], ["S", "6c", 0.0444, 0.5309, 0.0526], ["S", "6c", 0.0954, 0.7635, 0.4977]], "relaxed_in": "r²SCAN+rVV10", "starting_structure": "a measured one from the Crystallography Open Database", "before_relaxation": {"space_group": "P3_1", "cell": {"a": 6.215, "c": 15.534}, "sites": [["Ba", "3a", 0, 0.4363, 0], ["Cu", "3a", 0.0746, 0.4109, 0.7561], ["Cu", "3a", 0.4083, 0.075, 0.9097], ["Ge", "3a", 0, 0.286, 0.4991], ["S", "3a", 0.0379, 0.5199, 0.3892], ["S", "3a", 0.0931, 0.7626, 0.8316], ["S", "3a", 0.3298, 0.2375, 0.5051], ["S", "3a", 0.5166, 0.037, 0.2816]]}}, "measured": ["Measured at an unlisted temperature, in space group P3_1: a = 6.215 Å and c = 15.534 Å (Zeitschrift für Naturforschung B 34, 386, 1979; COD 7221250). The relaxed volume is 1.6% smaller. The relaxed crystal is more symmetric than the measured one: its cell's shape differs by strains of up to 0.5%, and its atoms are displaced by up to 0.10 Å."], "notes_on_the_results": {"notes": ["Relaxed BaCu₂GeS₄: space group P3_121, 24 atoms in the primitive cell, 21.30 Å³ per atom, 4.53 g/cm³", "The crystal began in space group P3_1 with 24 atoms in the primitive cell, and ended within 0.03 Å of this higher symmetry.", "Neighbours: Ba has 8 S (2 at 3.14, 4 at 3.18 and 2 at 3.23 Å). Cu has 4 S at 2.31 to 2.38 Å [CuS₄, with angles of 96 to 131°]. Ge has 4 S (2 at 2.23 and 2 at 2.24 Å) [GeS₄ tetrahedron, angles 105 to 116°]. S1 has 1 Ge at 2.23 Å, 2 Cu at 2.32 and 2.38 Å and 2 Ba at 3.18 and 3.23 Å. S2 has 1 Ge at 2.24 Å, 2 Cu at 2.31 and 2.36 Å and 2 Ba at 3.14 and 3.18 Å. The shortest Ba–Cu distance is 3.43 Å, Cu–Ge 3.66 Å and Ba–Ge 3.98 Å.", "DFT ends in this structure both from the starting structure and from a learned potential's guess.", "Formation energy: −0.976 eV per atom, from bcc Ba (space group Im-3m), fcc Cu (space group Fm-3m), Ge (space group Fd-3m) and orthorhombic S₈ (space group Fddd).", "Magnetism: no moments survive from a start with parallel spins.", "Band gap (r²SCAN+rVV10): 1.49 eV, direct, at Γ."], "on_the_method": {"caveats": ["It was published in P3₁, but has P3₁21 within 0.1 Å."]}}, "run_times": {"this_calculation": ["The learned potential PET-MAD, first guess at the structure, which DFT may not use (24 atoms): 11 s on 4 vCPUs (Intel Xeon).", "r²SCAN+rVV10 single point, 2 runs (24 atoms, 32 k-points, spin-polarised): 12 to 13 s each on 16 vCPUs (AMD EPYC).", "r²SCAN+rVV10 relaxation (24 atoms, 32 k-points, 7 steps): 5 s on one H100 GPU.", "r²SCAN+rVV10 relaxation (24 atoms, 12 k-points, 4 steps): 9 s on 16 vCPUs (AMD EPYC).", "r²SCAN+rVV10 relaxation (24 atoms, 72 k-points, 2 steps): 2.8 min on 4 vCPUs (AMD EPYC 7R43).", "r²SCAN+rVV10 single point with band energies (24 atoms, 32 k-points, bands at 53 k-points): 4 s on one H100 GPU.", "r²SCAN+rVV10 single point with band energies (24 atoms, 32 k-points, bands at 4 k-points): 30 s on 4 vCPUs (AMD EPYC).", "Together these used 23 vCPU-minutes and 9 s of an H100."]}}